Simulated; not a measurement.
{"formula": "Ba2CaV2O8", "space_group": "R-3m", "property": "infrared spectrum", "method": {"name": "r²SCAN, from the harmonic vibrations at Γ and the Born charges", "program": "dft", "known_error": "In our tests of r²SCAN on 200 measured infrared and Raman lines of 41 crystals, half of the frequencies were within 1.6% and nine in ten within 7%, soft ones worst, but no intensity was compared with a measurement."}, "notes": ["By symmetry, the optical modes are 5A1g + 6Eg, seen in Raman spectra alone; 5A2u + 6Eu, seen in infrared spectra alone; and A1u + A2g, seen in neither.", "Only a few kinds of bond are examined in naming a mode's motion, so it may also stretch others.", "The lines are at their harmonic, transverse frequencies, and a negative one is imaginary. Stability away from Γ wasn't calculated. Intensities are areas, averaged over directions and for a mole of the formula as it's written. A relative one has the largest as 100, and is null where symmetry forbids the line. Brackets give the direction of the field that is absorbed. Only the main shares of the kinetic energy are given.", "The remaining notes are on the crystal's structure and ground state.", "In our tests on thirteen oxides of pentavalent V, the gap in r²SCAN was from 13% narrower than the measured one to 30% wider, and more often wider."], "caution": "Some of these results are doubtful; see the notes after them.", "structure": {"cell": {"a": 5.711, "c": 20.779}, "sites": [["Ba", "6c", 0, 0, 0.2014], ["Ca", "3a", 0, 0, 0], ["V", "6c", 0, 0, 0.4006], ["O", "6c", 0, 0, 0.3203], ["O", "18h", 0.1685, 0.8315, 0.0939]], "relaxed_in": "r²SCAN", "starting_structure": "a calculated one from the Open Quantum Materials Database"}, "values": {"infrared_active_lines": 11, "strongest_line_cm-1": null, "as_calculated_for_the_unstable_structure": {"strongest_line_cm-1": 789, "its_intensity_km_per_mol": 4389, "total_intensity_km_per_mol": 9491, "highest_polar_longitudinal_frequency_cm-1": 1013, "lines": [{"frequency_cm-1": -69, "symmetry": "Eu (⊥ c)", "relative_intensity": 8, "raman_active": false, "kinetic_energy": "O 62%, Ca 37%"}, {"frequency_cm-1": 84, "symmetry": "Eg", "relative_intensity": null, "raman_active": true, "kinetic_energy": "O 96%", "motion": "turns VO₄ groups"}, {"frequency_cm-1": 98, "symmetry": "Eu (⊥ c)", "relative_intensity": 7, "raman_active": false, "kinetic_energy": "Ba 47%, O 25%, Ca 17%"}, {"frequency_cm-1": 106, "symmetry": "Eg", "relative_intensity": null, "raman_active": true, "kinetic_energy": "Ba 90%"}, {"frequency_cm-1": 113, "symmetry": "A1g", "relative_intensity": null, "raman_active": true, "kinetic_energy": "Ba 83%"}, {"frequency_cm-1": 125, "symmetry": "A2g", "relative_intensity": null, "raman_active": false, "kinetic_energy": "O 100%", "motion": "turns VO₄ groups"}, {"frequency_cm-1": 129, "symmetry": "A1u", "relative_intensity": null, "raman_active": false, "kinetic_energy": "O 100%", "motion": "turns VO₄ groups"}, {"frequency_cm-1": 130, "symmetry": "Eg", "relative_intensity": null, "raman_active": true, "kinetic_energy": "O 53%, V 39%", "motion": "shifts VO₄ groups"}, {"frequency_cm-1": 138, "symmetry": "A2u (∥ c)", "relative_intensity": 6, "raman_active": false, "kinetic_energy": "Ca 83%"}, {"frequency_cm-1": 141, "symmetry": "Eu (⊥ c)", "relative_intensity": 18, "raman_active": false, "kinetic_energy": "O 56%, Ca 36%"}, {"frequency_cm-1": 192, "symmetry": "A2u (∥ c)", "relative_intensity": 10, "raman_active": false, "kinetic_energy": "Ba 49%, O 25%, V 17%"}, {"frequency_cm-1": 197, "symmetry": "A1g", "relative_intensity": null, "raman_active": true, "kinetic_energy": "O 43%, V 41%, Ba 16%", "motion": "shifts VO₄ groups"}, {"frequency_cm-1": 317, "symmetry": "Eg", "relative_intensity": null, "raman_active": true, "kinetic_energy": "O 100%", "motion": "bends VO₄ groups"}, {"frequency_cm-1": 342, "symmetry": "Eu (⊥ c)", "relative_intensity": 0, "raman_active": false, "kinetic_energy": "O 89%", "motion": "bends VO₄ groups"}, {"frequency_cm-1": 360, "symmetry": "Eu (⊥ c)", "relative_intensity": 3, "raman_active": false, "kinetic_energy": "O 80%, V 19%", "motion": "bends VO₄ groups"}, {"frequency_cm-1": 377, "symmetry": "A2u (∥ c)", "relative_intensity": 3, "raman_active": false, "kinetic_energy": "O 71%, V 28%", "motion": "bends VO₄ groups"}, {"frequency_cm-1": 384, "symmetry": "Eg", "relative_intensity": null, "raman_active": true, "kinetic_energy": "O 80%, V 20%", "motion": "bends VO₄ groups"}, {"frequency_cm-1": 414, "symmetry": "A1g", "relative_intensity": null, "raman_active": true, "kinetic_energy": "O 84%, V 15%", "motion": "bends VO₄ groups"}, {"frequency_cm-1": 785, "symmetry": "Eg", "relative_intensity": null, "raman_active": true, "kinetic_energy": "O 64%, V 36%", "motion": "stretches V–O antisymmetrically"}, {"frequency_cm-1": 789, "symmetry": "Eu (⊥ c)", "relative_intensity": 100, "raman_active": false, "kinetic_energy": "O 64%, V 36%", "motion": "stretches V–O antisymmetrically"}, {"frequency_cm-1": 831, "symmetry": "A2u (∥ c)", "relative_intensity": 26, "raman_active": false, "kinetic_energy": "O 86%", "motion": "stretches V–O"}, {"frequency_cm-1": 849, "symmetry": "A1g", "relative_intensity": null, "raman_active": true, "kinetic_energy": "O 84%, V 16%", "motion": "stretches V–O"}, {"frequency_cm-1": 912, "symmetry": "A1g", "relative_intensity": null, "raman_active": true, "kinetic_energy": "O 83%, V 17%", "motion": "stretches V–O"}, {"frequency_cm-1": 938, "symmetry": "A2u (∥ c)", "relative_intensity": 35, "raman_active": false, "kinetic_energy": "O 84%, V 16%", "motion": "stretches V–O"}]}}, "ground_state": {"method": "r²SCAN", "program": "dft", "energy_above_hull_meV_per_atom": 54, "magnetic_order": "none"}, "notes_on_the_results": {"notes": ["No line or strength counts as a value, since the structure is unstable.", "The Born charges, as means over directions and each element's atoms, are 3.06 for Ba, 2.60 for Ca, 3.43 for V and −1.95 for O. A line's dipole needn't follow from the mean Born charges, since their principal values run from −3.72 to −0.87 for O.", "An imaginary frequency means that in r²SCAN the crystal would distort along that vibration. Moving the atoms along the vibration at 69i cm⁻¹ would lower the space group to Cm or C2, or further, depending on how its components are combined."]}, "run_times": {"this_property": ["r²SCAN DFPT Γ-point phonons, permittivity and Born charges with their ground state (13 atoms, 4×4×4 k-mesh, further k-points of its own for the field's response): 30 s on 16 vCPUs (Intel Xeon)."]}}